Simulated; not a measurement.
{"formula": "CaAl2O4", "space_group": "P2_1", "property": "relaxed structure and formation energy", "method": {"name": "r²SCAN", "program": "dft", "known_error": "On oxides and halides in our tests, it missed measured formation enthalpies by 0.07 eV per atom and volumes by 1% on average. Its competing phases and elements may have used any of our builds. Put on one zero, their energies agreed within 0.13 meV per atom in nine of ten, but about one magnetic run in fifty ended in another state."}, "notes": ["A learned potential took the relaxation's first steps, and DFT finished it. No distortion of lower symmetry was looked for, except any that an order of spins or orbitals brings, so the crystal may be unstable against one.", "The hull is built from a list of measured and predicted phases of these elements, in the same method. Most of those were relaxed by a learned potential and then loosely by DFT, which in a few left the potential's cell as it was.", "A label such as Ca1 counts that element's sites, in the structure's order.", "The formation energy is relative to fcc Ca, fcc Al and O₂ molecules.", "The gap in r²SCAN is typically 20 to 30% too narrow, by our tests."], "values": {"formation_energy_eV_per_atom": -3.312, "energy_above_hull_meV_per_atom": 15, "cohesive_energy_eV_per_atom": 6.26, "band_gap_eV": 4.98, "gap_is_direct": false, "least_direct_gap_eV": 5.09, "density_g_per_cm3": 2.94, "volume_Å3_per_atom": 12.76, "magnetic_order": "none", "dimensions_of_bonding": 3, "is_polar": true, "nearest_neighbours_Å": {"Al–O": 1.74, "Ca–O": 2.31}, "neighbours": {"Ca1 and Ca2": "6 O at 2.31 to 2.69 Å [more O from 3.05 Å]", "Al1, Al2, Al3 and Al4": "4 O at 1.74 to 1.77 Å [AlO₄ tetrahedron, angles 100 to 117°]", "O1, O3, O5 and O6": "2 Al at 1.75 to 1.77 Å (115 to 131° apart) and 1 Ca at 2.31 to 2.36 Å", "O2, O4, O7 and O8": "2 Al at 1.74 to 1.77 Å (116 to 136° apart) and 2 Ca at 2.34 to 2.69 Å"}, "shortest_distances_of_other_pairs_Å": {"Al–Al": 2.97, "Ca–Al": 3.08, "Ca–Ca": 3.58}, "lowest_mixture_of_other_formulas": [{"formula": "Ca5Al6O14", "space_group": "Cmc2_1", "share_of_atoms": 0.51, "formation_energy_eV_per_atom": -3.314, "structure_is_from": "the Materials Project"}, {"formula": "CaAl4O7", "space_group": "C2/c", "share_of_atoms": 0.49, "formation_energy_eV_per_atom": -3.317, "structure_is_from": "the Materials Project"}], "energy_above_that_mixture_meV_per_atom": 3}, "measured": ["Measured on CaAl2O4 (orthorhombic): density 2.98 g/cm³ (single crystal).", "Measured on CaAl2O4 (P21/c): density 2.98 g/cm³ (printed as relative density).", "Measured on CaAl2O4 (P21/c): formation enthalpy -2327 kJ/mol (298 K).", "Measured on CaAl2O4 (P21/c): formation enthalpy -2326.3 kJ/mol (298.15 K).", "Measured on CaAl2O4 (P21/c): formation enthalpy -2320 kJ/mol (298 K, thermochemical tables).", "Measured on CaAl2O4 (P21/c): volume 12.73 Å³/atom (diffraction)."], "structure": {"cell": {"a": 5.072, "b": 8.63, "c": 8.19, "beta": 94.89}, "sites": [["Ca", "2a", 0.2027, 0, 0.0306], ["Ca", "2a", 0.2625, 0.0062, 0.4693], ["Al", "2a", 0.1997, 0.6792, 0.3208], ["Al", "2a", 0.2105, 0.683, 0.7125], ["Al", "2a", 0.2857, 0.343, 0.8149], ["Al", "2a", 0.2817, 0.3528, 0.2034], ["O", "2a", 0.0591, 0.8145, 0.8369], ["O", "2a", 0.08, 0.4966, 0.7399], ["O", "2a", 0.0911, 0.1743, 0.8142], ["O", "2a", 0.0943, 0.7347, 0.5117], ["O", "2a", 0.3624, 0.5008, 0.3451], ["O", "2a", 0.3806, 0.4105, 0.0135], ["O", "2a", 0.4155, 0.8289, 0.2747], ["O", "2a", 0.4406, 0.1765, 0.2632]], "relaxed_in": "r²SCAN", "before_relaxation": {"source": "a guess, made by putting other elements into another crystal's structure, and relaxing or resizing it with learned potentials", "space_group": "P2_1", "cell": {"a": 5.055, "b": 8.651, "c": 8.225, "beta": 94.53}, "sites": [["Ca", "2a", 0.2033, 0, 0.0281], ["Ca", "2a", 0.2603, 0.0057, 0.4684], ["Al", "2a", 0.2042, 0.6792, 0.319], ["Al", "2a", 0.2102, 0.6839, 0.7099], ["Al", "2a", 0.2815, 0.3443, 0.8155], ["Al", "2a", 0.2828, 0.3536, 0.2047], ["O", "2a", 0.0609, 0.8198, 0.8303], ["O", "2a", 0.0778, 0.4988, 0.7419], ["O", "2a", 0.0821, 0.1777, 0.819], ["O", "2a", 0.0918, 0.7307, 0.5089], ["O", "2a", 0.3697, 0.5022, 0.3433], ["O", "2a", 0.3787, 0.4092, 0.0135], ["O", "2a", 0.4204, 0.8301, 0.2765], ["O", "2a", 0.4403, 0.1777, 0.265]]}}, "notes_on_the_results": {"notes": ["Through its 6 O, Ca1 shares a face with 1 Ca, an edge with 1 Al, and corners with 10 Al. Through its 6 O, Ca2 shares a face with 1 Ca, edges with 2 Al, and corners with 2 Ca (Ca–O–Ca 158°) and 8 Al. Through their 4 O, Al1 and Al3 each share an edge with 1 Ca, and corners with 4 Ca and 4 Al (Al–O–Al 115 to 136°). Through its 4 O, Al2 shares an edge with 1 Ca, and corners with 5 Ca and 4 Al (Al–O–Al 116 to 131°). Through its 4 O, Al4 shares corners with 5 Ca and 4 Al (Al–O–Al 116 to 131°).", "The crystal lies 15 meV per atom above another structure of this formula, one from the Materials Project in space group P2_1/m. That structure has a formation energy of −3.327 eV per atom and 10.3 Å³ per atom, and is listed with 14 atoms in its primitive cell. On its own mesh of k-points, that structure's gap is 5.7 eV in r²SCAN. The Materials Project or the COD lists a sample in that space group.", "The relaxed crystal is itself among the listed phases, one built by analogy with a form of SrAl₂O₄.", "No moments survive from a start with parallel spins.", "The band gap is indirect, from the zone-boundary point k = (0.5, 0, 0) to Γ. The least direct gap lies at Γ. Here k is in the reciprocal axes of the conventional cell."]}, "run_times": {"relaxation_and_ground_state": ["The learned potential PET-MAD, first guess at the structure, which DFT may not use (28 atoms): 28 s on 4 vCPUs (AMD EPYC).", "r²SCAN single point, 2 runs (28 atoms): 15 s (36 k-points, spin-polarised) and 19 s (120 k-points) on 16 vCPUs (AMD EPYC).", "r²SCAN relaxation (28 atoms, 36 k-points, 5 steps): 13 s on 16 vCPUs (AMD EPYC).", "r²SCAN single point with band energies, 2 runs (28 atoms, 36 k-points): 11 s (bands at 10 k-points) and 23 s (bands at 77 k-points) on 16 vCPUs (AMD EPYC).", "Together these used 23 vCPU-minutes."]}}